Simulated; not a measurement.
{"material": "amorphous SiO₂/largely crystalline HfO₂ with an oxide layer of 50% Nb and 50% Sc, at 10.9×10¹⁴ cations/cm²", "family": "thinner and thicker dipole layers between amorphous silica and largely crystalline hafnia", "design": {"dopant": "Nb", "codopant": "Sc", "share": 50, "cations": 12}, "added_cations_1e14_per_cm2": {"Nb": 5.44, "Sc": 5.44}, "method": "Learned potentials made this structure. NEP89 quenched the two films, and PET-MAD relaxed them, and then, with every mass set to 25 u, melted the middle of the stack at 5000 K, held it at 3200 K for 4.5 ps, cooled it to 1400 K in 9 ps and then to 100 K, and relaxed it. r²SCAN at 500 eV (PAW, Γ point, dipole correction) then relaxed it for up to 12 steps, towards 0.12 eV/Å. Atoms tagged 0 stayed where the potentials put them, and those tagged 2 moved as one body. The undoped stacks' and crystalline oxides' values were calculated beforehand in the DFT code, with the same PAW files. A threshold shift is the vacuum step of a blank, which is the same stack with a layer of HfO₂, less this stack's. The blank's layer has as many cations as this one. What HSE06 adds to the blank is taken from a blank with eight. No cell was tested for whether bonds still join the silica to the hafnia.", "check_against_measurements": "At this dose the method failed its check. With La, Al and Y, mean shifts from the blank were 0.37 V off, where predicting no shift gives 0.29, though the three came out in the measured order. From the stack with no layer, which wasn't the check's zero, they were 0.20 V off. The measured values were interpolated or scaled from other doses, and the other elements and quantities are unchecked at this one. No measured shift was compared for Nb. Measured with Sc alone, in other stacks: −0.05 V for a whole film of its oxide, with fixed charge taken out (Adachi et al., ECS Transactions 11(4), 157, 2007).", "limits": "There is no silicon channel, gate metal or fixed charge, and the layer was put at the interface by hand. The potentials have no explicit long-range electrostatics. PET-MAD's energies favour large dipoles more than r²SCAN's do, so it probably exaggerates differences between layers. The slab's free faces can set its gap. The melt's height is fixed by an assumed volume for each oxide, which the added thickness mostly repeats.", "note": "This is one small glass. Its step scatters from glass to glass by 0.6 to 1.2 V, depending on the layer, so only the mean of many is a prediction. A state's shares are as the DFT code divides it among the atoms, and another division would give other shares.", "zero_of_the_shifts": "The blank only adds HfO₂ to HfO₂, which should shift nothing, yet its vacuum step lies 0.41 ± 0.05 V from that of the stack with no layer, for an unknown cause. So the zero of these shifts is unsure by about that much, and those from the blank were mostly more negative than the measured ones. This layer's mean shift is negative from the blank and positive from the stack with no layer, so the calculation doesn't show which way it moves a threshold.", "threshold_shift_of_all_cells_V": {"mean": -0.199, "standard_error": 0.065, "cells": 128, "mean_from_the_stack_with_no_layer": 0.211}, "r2SCAN": {"vacuum_step_hafnia_less_silica_eV": -2.427, "slab_gap_eV": 3.321, "highest_filled_state_shares": {"O": 0.94, "Si": 0.03, "Hf": 0.0, "Nb": 0.0, "Sc": 0.02}, "lowest_empty_state_shares": {"O": 0.33, "Si": 0.0, "Hf": 0.04, "Nb": 0.61, "Sc": 0.02}, "threshold_shift_V": 1.37, "largest_force_left_eV_per_angstrom": 0.078, "dopants": {"Nb": {"effective_coordination_number": 4.5, "oxygen_bond_angstrom": 1.909, "share_of_its_oxygens_on_Si": 0.12, "share_of_its_oxygens_on_Hf": 0.36}, "Sc": {"effective_coordination_number": 4.98, "oxygen_bond_angstrom": 2.087, "share_of_its_oxygens_on_Si": 0.36, "share_of_its_oxygens_on_Hf": 0.28}}, "Si_O_Si_bridges": 42, "oxygens_on_one_Si": 13, "O_O_bonds": 0}, "structure_from_the_learned_potentials": {"cell_angstrom": [10.5, 10.5, 31.0], "elements": "O Si O O Si O O O Si O O O Si Si O O Si O O Si Si Si O O O O O O O Si Si O O Si O Si Si O Si O O O O O O O Si O O Si O Si O Si O Si O O O Si O O O Si O O Si Si O O O O O O Hf O O Hf O Hf O Hf O O Hf O O O O O O Hf O O Hf Hf O O Hf O Hf O O O O O O Hf Hf Hf O Hf O Hf Hf O Hf O O O O Hf O O O Hf Hf O O Hf O O O Hf O O Hf O O O Hf O O O Nb O O O O O O O O O O Sc Sc O Sc O Nb Nb O O Nb O O O O O O Nb Sc O O O Sc O Sc Nb", "tags": "111010011110011110000000011011011100110100001000111110100110100100001011222122221211212122112121111122112111112221121122112212211222121112221221111111111111111111111111111111111111", "positions_angstrom": [[1.613, 9.54, 10.687], [0.544, 7.374, 13.794], [5.962, 6.169, 9.286], [5.727, 4.44, 7.492], [4.249, 8.049, 11.786], [9.86, 3.636, 6.093], [4.069, 10.345, 7.831], [7.529, 8.018, 10.676], [1.054, 4.039, 18.602], [7.064, 4.011, 9.949], [5.688, 7.9, 12.473], [3.89, 1.062, 5.489], [5.192, 7.603, 6.277], [5.981, 1.29, 11.181], [0.999, 4.513, 9.906], [3.182, 5.833, 9.373], [1.551, 5.939, 9.436], [2.062, 2.992, 5.841], [9.553, 6.292, 6.251], [6.739, 4.906, 8.65], [4.602, 10.347, 6.286], [10.162, 10.208, 6.719], [0.714, 2.523, 8.029], [4.682, 3.587, 5.405], [3.867, 2.398, 7.747], [3.918, 4.372, 13.83], [8.203, 8.105, 19.529], [0.279, 1.008, 5.921], [8.841, 2.193, 9.235], [8.481, 8.639, 9.535], [3.622, 2.554, 6.128], [3.668, 9.52, 12.184], [2.171, 0.84, 12.62], [6.92, 8.831, 11.959], [6.201, 0.14, 6.454], [4.479, 6.776, 9.12], [0.44, 8.506, 10.987], [0.596, 1.863, 10.448], [4.22, 1.172, 8.773], [3.202, 0.897, 10.032], [7.399, 4.626, 5.517], [4.439, 8.884, 5.579], [8.222, 4.952, 7.964], [5.248, 6.187, 5.482], [5.613, 1.436, 9.56], [1.017, 6.368, 7.958], [5.783, 4.693, 5.9], [9.318, 7.638, 8.586], [0.945, 7.091, 10.408], [0.592, 3.422, 11.055], [4.799, 1.85, 12.112], [2.683, 0.048, 11.306], [7.882, 9.024, 13.218], [8.778, 4.847, 6.417], [6.307, 10.22, 11.423], [7.301, 9.563, 6.956], [8.658, 9.953, 6.178], [10.062, 9.154, 18.486], [3.321, 6.874, 12.367], [10.303, 7.266, 7.342], [7.394, 2.036, 11.478], [10.142, 0.188, 8.273], [4.367, 7.405, 7.647], [8.222, 3.014, 10.505], [7.586, 9.566, 8.559], [0.325, 8.695, 6.688], [10.347, 1.604, 9.04], [0.586, 2.57, 6.413], [9.475, 3.692, 11.309], [6.732, 8.081, 6.554], [9.654, 9.299, 10.425], [4.342, 7.992, 10.181], [8.75, 9.472, 23.581], [5.251, 6.75, 23.78], [1.752, 8.224, 25.166], [3.577, 0.134, 21.952], [3.493, 1.828, 25.59], [10.498, 0.387, 24.06], [5.244, 4.22, 23.583], [10.498, 5.636, 24.067], [6.886, 2.802, 18.08], [5.253, 8.223, 25.17], [1.867, 2.771, 19.753], [10.359, 8.126, 21.205], [6.999, 0.386, 24.067], [8.868, 0.403, 19.986], [6.997, 1.825, 25.595], [5.478, 2.523, 20.405], [0.001, 9.519, 25.533], [1.749, 6.749, 23.778], [4.161, 7.08, 15.158], [8.973, 4.154, 21.55], [1.747, 1.5, 23.774], [2.14, 5.787, 15.811], [8.745, 2.972, 25.171], [1.682, 9.18, 21.427], [3.383, 2.819, 21.768], [3.73, 6.969, 18.039], [6.959, 1.195, 19.841], [4.513, 4.808, 19.669], [1.745, 2.971, 25.167], [7.004, 9.519, 25.543], [7.102, 8.123, 21.79], [10.496, 2.78, 21.466], [3.5, 7.08, 25.59], [4.105, 2.188, 18.285], [3.412, 5.415, 21.865], [4.987, 4.06, 21.543], [0.22, 1.324, 19.903], [3.436, 6.698, 20.063], [10.497, 1.825, 25.591], [3.499, 5.636, 24.065], [8.75, 6.75, 23.779], [3.576, 1.382, 20.259], [1.679, 4.014, 21.487], [8.748, 1.502, 23.778], [8.479, 4.222, 18.438], [0.046, 0.092, 21.895], [3.503, 9.522, 25.541], [0.002, 7.077, 25.594], [0.748, 1.04, 17.701], [8.789, 9.365, 21.431], [5.256, 9.47, 23.585], [5.249, 1.498, 23.781], [6.895, 5.165, 21.811], [8.752, 8.223, 25.168], [6.998, 5.635, 24.068], [0.104, 5.3, 22.017], [1.864, 7.894, 19.785], [3.498, 0.386, 24.064], [6.988, 4.268, 25.544], [1.755, 9.471, 23.58], [1.022, 7.603, 17.232], [5.245, 2.974, 25.169], [7.21, 7.748, 16.899], [5.296, 7.54, 20.094], [5.235, 9.2, 21.474], [8.739, 4.222, 23.586], [7.002, 7.076, 25.595], [1.745, 4.22, 23.584], [7.069, 6.661, 20.314], [10.49, 4.268, 25.541], [3.494, 4.271, 25.541], [6.982, 0.224, 21.78], [2.821, 7.568, 16.567], [6.904, 6.416, 14.695], [1.135, 5.88, 13.561], [8.208, 4.885, 16.471], [1.891, 0.164, 20.022], [7.122, 0.087, 18.09], [8.926, 5.527, 20.009], [1.906, 3.577, 17.313], [2.779, 9.48, 16.41], [5.196, 4.583, 16.587], [10.425, 5.218, 17.858], [3.225, 2.617, 13.029], [8.119, 8.103, 14.85], [9.061, 9.435, 16.15], [0.623, 9.645, 16.825], [1.698, 8.268, 14.513], [6.632, 5.889, 16.378], [5.192, 3.626, 18.228], [2.843, 1.828, 15.016], [9.812, 6.996, 14.814], [8.227, 9.17, 17.831], [1.608, 5.209, 19.705], [0.742, 0.406, 15.206], [10.167, 3.079, 18.822], [1.658, 3.496, 12.227], [3.466, 8.113, 21.644], [8.023, 2.998, 20.251], [1.3, 2.107, 16.102], [0.199, 5.277, 15.788], [5.141, 0.018, 19.919], [6.788, 5.493, 18.566], [0.066, 8.222, 12.533], [0.106, 7.202, 19.221], [0.114, 3.303, 15.373], [2.402, 10.27, 14.385], [3.102, 5.936, 14.027]]}, "structure_after_r2SCAN": {"cell_angstrom": [10.5, 10.5, 31.0], "elements": "O Si O O Si O O O Si O O O Si Si O O Si O O Si Si Si O O O O O O O Si Si O O Si O Si Si O Si O O O O O O O Si O O Si O Si O Si O Si O O O Si O O O Si O O Si Si O O O O O O Hf O O Hf O Hf O Hf O O Hf O O O O O O Hf O O Hf Hf O O Hf O Hf O O O O O O Hf Hf Hf O Hf O Hf Hf O Hf O O O O Hf O O O Hf Hf O O Hf O O O Hf O O Hf O O O Hf O O O Nb O O O O O O O O O O Sc Sc O Sc O Nb Nb O O Nb O O O O O O Nb Sc O O O Sc O Sc Nb", "tags": "111010011110011110000000011011011100110100001000111110100110100100001011222122221211212122112121111122112111112221121122112212211222121112221221111111111111111111111111111111111111", "positions_angstrom": [[1.631, 9.58, 10.72], [0.631, 7.477, 13.843], [5.963, 6.17, 9.287], [5.727, 4.44, 7.492], [4.288, 8.07, 11.809], [9.86, 3.636, 6.093], [4.069, 10.345, 7.831], [7.56, 8.041, 10.699], [1.213, 4.215, 18.66], [7.067, 4.018, 9.955], [5.731, 7.944, 12.499], [3.89, 1.062, 5.489], [5.192, 7.603, 6.277], [5.988, 1.309, 11.167], [0.982, 4.537, 9.912], [3.181, 5.835, 9.382], [1.551, 5.954, 9.436], [2.062, 2.992, 5.841], [9.553, 6.292, 6.251], [6.739, 4.906, 8.65], [4.602, 10.347, 6.286], [10.162, 10.208, 6.719], [0.714, 2.523, 8.029], [4.682, 3.587, 5.405], [3.867, 2.398, 7.747], [3.905, 4.416, 13.93], [8.306, 8.326, 19.623], [0.279, 1.008, 5.921], [8.843, 2.194, 9.243], [8.497, 8.648, 9.534], [3.622, 2.554, 6.128], [3.705, 9.548, 12.183], [2.22, 0.888, 12.639], [6.954, 8.874, 11.966], [6.201, 0.14, 6.454], [4.479, 6.776, 9.12], [0.47, 8.531, 10.994], [0.599, 1.88, 10.448], [4.22, 1.172, 8.773], [3.209, 0.918, 10.038], [7.399, 4.626, 5.517], [4.439, 8.884, 5.579], [8.222, 4.952, 7.964], [5.248, 6.187, 5.482], [5.617, 1.442, 9.552], [1.017, 6.368, 7.958], [5.783, 4.693, 5.9], [9.318, 7.638, 8.586], [0.974, 7.118, 10.414], [0.584, 3.437, 11.052], [4.816, 1.893, 12.102], [2.717, 0.076, 11.326], [7.923, 9.123, 13.218], [8.778, 4.847, 6.417], [6.303, 10.238, 11.414], [7.301, 9.563, 6.956], [8.658, 9.953, 6.178], [10.171, 9.347, 18.59], [3.377, 6.909, 12.45], [10.303, 7.266, 7.342], [7.403, 2.039, 11.479], [10.142, 0.188, 8.273], [4.367, 7.405, 7.647], [8.226, 3.023, 10.508], [7.586, 9.566, 8.559], [0.325, 8.695, 6.688], [10.347, 1.604, 9.04], [0.586, 2.57, 6.413], [9.472, 3.696, 11.323], [6.732, 8.081, 6.554], [9.675, 9.306, 10.425], [4.357, 7.977, 10.205], [8.909, 9.678, 23.686], [5.41, 6.956, 23.885], [1.91, 8.43, 25.271], [3.751, 0.348, 22.063], [3.651, 2.034, 25.694], [10.656, 0.593, 24.164], [5.403, 4.426, 23.688], [10.656, 5.842, 24.172], [7.062, 2.985, 18.194], [5.412, 8.429, 25.275], [2.036, 2.952, 19.853], [10.487, 8.341, 21.294], [7.157, 0.592, 24.172], [9.022, 0.632, 20.104], [7.155, 2.031, 25.7], [5.654, 2.74, 20.525], [0.16, 9.725, 25.638], [1.907, 6.955, 23.883], [4.262, 7.15, 15.249], [9.144, 4.371, 21.65], [1.906, 1.706, 23.879], [2.19, 5.945, 15.922], [8.904, 3.178, 25.276], [1.823, 9.376, 21.531], [3.545, 3.034, 21.876], [3.843, 7.167, 18.136], [7.124, 1.414, 19.919], [4.666, 5.018, 19.782], [1.904, 3.177, 25.272], [7.163, 9.725, 25.648], [7.264, 8.314, 21.901], [10.66, 2.99, 21.562], [3.659, 7.285, 25.694], [4.287, 2.39, 18.402], [3.566, 5.629, 21.973], [5.143, 4.278, 21.645], [0.383, 1.514, 19.98], [3.591, 6.908, 20.167], [10.656, 2.03, 25.696], [3.657, 5.842, 24.17], [8.908, 6.956, 23.884], [3.739, 1.592, 20.374], [1.836, 4.211, 21.578], [8.906, 1.708, 23.882], [8.643, 4.419, 18.537], [0.202, 0.292, 22.008], [3.662, 9.728, 25.646], [0.161, 7.283, 25.699], [0.889, 1.202, 17.801], [8.933, 9.579, 21.533], [5.415, 9.676, 23.69], [5.407, 1.704, 23.886], [7.059, 5.374, 21.922], [8.91, 8.429, 25.272], [7.156, 5.841, 24.173], [0.276, 5.509, 22.115], [1.996, 8.076, 19.909], [3.656, 0.592, 24.169], [7.147, 4.474, 25.649], [1.913, 9.677, 23.685], [1.15, 7.794, 17.356], [5.404, 3.18, 25.274], [7.343, 7.908, 17.0], [5.449, 7.741, 20.206], [5.396, 9.406, 21.578], [8.898, 4.428, 23.691], [7.161, 7.282, 25.7], [1.904, 4.426, 23.689], [7.22, 6.862, 20.409], [10.649, 4.474, 25.645], [3.652, 4.477, 25.646], [7.141, 0.427, 21.901], [2.938, 7.708, 16.638], [7.046, 6.607, 14.778], [1.185, 5.952, 13.677], [8.366, 5.068, 16.555], [2.059, 0.359, 20.137], [7.271, 0.283, 18.186], [9.092, 5.748, 20.094], [2.06, 3.687, 17.39], [2.891, 9.609, 16.44], [5.366, 4.75, 16.696], [10.583, 5.374, 17.91], [3.243, 2.692, 13.006], [8.233, 8.308, 14.894], [9.18, 9.605, 16.231], [0.745, 9.808, 16.936], [1.81, 8.361, 14.528], [6.789, 6.064, 16.45], [5.369, 3.83, 18.342], [2.928, 1.921, 15.029], [9.907, 7.182, 14.898], [8.344, 9.35, 17.906], [1.757, 5.38, 19.769], [0.835, 0.535, 15.308], [10.331, 3.271, 18.939], [1.646, 3.53, 12.232], [3.618, 8.33, 21.744], [8.193, 3.214, 20.363], [1.44, 2.245, 16.17], [0.239, 5.412, 15.811], [5.314, 0.228, 20.033], [6.937, 5.654, 18.666], [0.129, 8.262, 12.554], [0.26, 7.389, 19.294], [0.244, 3.427, 15.458], [2.457, 10.382, 14.423], [3.167, 6.018, 14.132]]}, "run_times": ["melt and quench of 2 cells with the learned potential PET-MAD, 64 runs (180 atoms): 2,268 to 5,567 s each on 4 vCPUs (AMD EPYC, Intel Xeon).", "r²SCAN relaxation, 128 runs (180 atoms): 93 to 1,139 s each on 16 vCPUs (AMD EPYC, Intel Xeon).", "HSE06 single point, 4 runs (180 atoms): 490 to 1,133 s each on 16 vCPUs (AMD EPYC, Intel Xeon)."]}